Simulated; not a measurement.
{"series": "Loss of OH from M(OH)(OMe)3 as a radical, in the gas", "what_changes": "the central atom, M", "about": "These values are gathered from the members' own records, and the series may have further members that aren't given here. A pair of members is compared in the methods that have both. The methods disagree on it if two put it in opposite orders, each by more than any stated margin, and it's otherwise too close to tell if one is within that margin. Signs are counted likewise. A percentage is null where the mean size is within the margin. Agreement between methods doesn't show that they're right.", "quantities": [{"quantity": "the reaction's enthalpy at 298 K, in kJ/mol", "methods_and_checks": [{"for": ["Ti(OH)(OMe)3", "Zr(OH)(OMe)3", "Hf(OH)(OMe)3"], "about": "Single points, in Gaussian bases, on PBE0-D3(BJ) structures, with shared vibrational and spin–orbit terms. CCSD(T) is in a triple-zeta basis, with MP2's correction to quadruple zeta. A member may never have been made. The check that follows covers only the members that are marked as within it. On 30 measured transition metals' bond enthalpies (nearly all to F, Cl or methyl, and none of them to Zr or Hf), ωB97M-V is off by a mean of 18 kJ/mol (4.8%), and passes the marks that were set beforehand."}, {"for": ["Si(OH)(OMe)3"], "about": "Single points, in Gaussian bases, on PBE0-D3(BJ) structures, with shared vibrational and spin–orbit terms. CCSD(T) is in a triple-zeta basis, with MP2's correction to quadruple zeta. A member may never have been made. The check that follows covers only the members that are marked as within it. On 36 measured main-group bond enthalpies (nearly all to H, halogens or alkyls, and none of them to Ga or In), ωB97M-V is off by a mean of 10 kJ/mol (3.1%), and passes the marks that were set beforehand."}], "members": [{"member": "Ti(OH)(OMe)3", "ωB97M-V": 424.2, "PBE0-D3(BJ)": 424.8, "r²SCAN-D4": 450.5, "ωB97M(2)": 438.4, "CCSD(T)": 439.6}, {"member": "Zr(OH)(OMe)3", "ωB97M-V": 519.5, "PBE0-D3(BJ)": 502.3, "r²SCAN-D4": 502.5, "ωB97M(2)": 517.1, "CCSD(T)": 516.6}, {"member": "Hf(OH)(OMe)3", "ωB97M-V": 537.9, "PBE0-D3(BJ)": 518.7, "r²SCAN-D4": 520.1, "ωB97M(2)": 534.7, "CCSD(T)": 540.7}, {"member": "Si(OH)(OMe)3", "ωB97M-V": 579.5, "PBE0-D3(BJ)": 550.4, "r²SCAN-D4": 548.5, "ωB97M(2)": 576.1, "CCSD(T)": 577.2}], "agreement": {"margin": 4.0, "all methods": {"on_each_member's_sign": {"agree": 4, "disagree": 0}, "on_each_pair's_order": {"agree": 6, "disagree": 0}}, "PBE0-D3(BJ) against ωB97M-V": {"on_each_member's_sign": {"agree": 4, "disagree": 0}, "on_each_pair's_order": {"agree": 6, "disagree": 0}, "mean_difference": -16.2, "mean_absolute_difference_as_percent_of_the_mean_size": 3.2, "mean_absolute_difference_in_changes_between_members_as_percent_of_their_mean_size": 18.8}, "r²SCAN-D4 against ωB97M-V": {"on_each_member's_sign": {"agree": 4, "disagree": 0}, "on_each_pair's_order": {"agree": 6, "disagree": 0}, "mean_difference": -9.87, "mean_absolute_difference_as_percent_of_the_mean_size": 4.5, "mean_absolute_difference_in_changes_between_members_as_percent_of_their_mean_size": 35.7}, "ωB97M(2) against ωB97M-V": {"on_each_member's_sign": {"agree": 4, "disagree": 0}, "on_each_pair's_order": {"agree": 6, "disagree": 0}, "mean_difference": 1.3, "mean_absolute_difference_as_percent_of_the_mean_size": 1.1, "mean_absolute_difference_in_changes_between_members_as_percent_of_their_mean_size": 11.1}, "CCSD(T) against ωB97M-V": {"on_each_member's_sign": {"agree": 4, "disagree": 0}, "on_each_pair's_order": {"agree": 6, "disagree": 0}, "mean_difference": 3.25, "mean_absolute_difference_as_percent_of_the_mean_size": 1.1, "mean_absolute_difference_in_changes_between_members_as_percent_of_their_mean_size": 12.4}}}, {"quantity": "the length of the bond that breaks, in Å", "methods_and_checks": ["Relaxed in PBE0-D3(BJ), in the DFT code. On 33 measured gas-phase bond lengths, PBE0-D3(BJ) is off by a mean of 0.009 Å (0.5%), and passes the marks that were set beforehand."], "members": [{"member": "Ti(OH)(OMe)3", "PBE0-D3(BJ)": 1.821}, {"member": "Zr(OH)(OMe)3", "PBE0-D3(BJ)": 1.933}, {"member": "Hf(OH)(OMe)3", "PBE0-D3(BJ)": 1.934}, {"member": "Si(OH)(OMe)3", "PBE0-D3(BJ)": 1.632}]}]}